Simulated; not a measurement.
{"property": "core-level binding energies and their shifts (XPS)", "surface": "bare anatase TiO₂(101)", "species": "AlMe2Cl (chlorodimethylaluminium), adsorbed whole. Its Cl is bonded to 1 Ti of the surface; its Al is bonded to 1 O of the surface.", "structure_from": "r²SCAN+rVV10 in our DFT code relaxed it, after a search with a learned potential. It's the lowest structure found in which the adsorbate stays whole, and its reactions, which may lead lower, weren't searched for. In that functional it lies at -2.13 eV from the clean slab and the free adsorbate.", "series": ["Core levels after adsorption of the methylaluminium chlorides on bare anatase TiO₂(101), changing the number of Cl", "Core levels after adsorption of compounds of Al on bare anatase TiO₂(101), changing the ligands", "Core levels after adsorption of AlMe2Cl on bare oxides, changing the oxide", "Core levels after adsorption of AlMe2Cl on bare TiO₂ and SrTiO₃, changing the form and face"], "slab": "The slab was cut from the bulk crystal, with 4 corrugated layers, of which the lowest is held. Its back is bare and relaxed. Here its cell has 96 O, 48 Ti, Al, 2 C, 6 H and Cl in all, on 1.16 nm², which makes 0.86 of the added species per nm².", "definition": "A binding energy is the energy that takes one electron out of that atom's core shell, with the other electrons relaxed and the nuclei held, as in the main line of an X-ray photoelectron spectrum (XPS). It counts from the clean face's vacuum level, with the substrate's own lines held where they are on the clean face, as spectra are aligned in practice. A measured spectrum counts from the sample's Fermi level, and so lies several eV lower, so it's the distances between the lines here, the substrate's included, that compare with one. A shift is this line less the other, so that a positive one is a higher binding energy. Its initial-state part is the change in the depth of the shell's Kohn–Sham level without a hole, and its final-state part is the rest, which is negative where the hole is better screened. Satellites, multiplets and vibrations are left out.", "method": "Plane-wave PAW DFT in VASP 6.6.1, in r²SCAN, HSE06 and PBEsol, all on that one structure, with a cutoff of 450 eV, real-space projectors, Gaussian smearing of 0.05 eV, the Γ point, and the Coulomb kernel cut off across the vacuum. The PAW files are O, Ti_sv, Al_GW, C, H and Cl_GW. Each energy is the difference of two self-consistent total energies, with and without the hole (ΔSCF). The hole is spherical and has no spin, and the rest of the core is frozen. The runs have no spin. The electron leaves the slab. Our own classical correction turns the thin slab, with a hole in every cell, into a thick solid with one hole. It treats the hole as a charge in a layered dielectric (after Komsa and Pasquarello, Phys. Rev. Lett. 110, 095505, 2013), whose permittivity is the slab's own answer to a field in r²SCAN. With a hole the bands' fillings are held, with few or no empty bands, so VASP's warnings of too few bands and of their order are expected. The energy is minimised until a step gains under 3 meV, or for at most 16 steps (twice, if those still gain over 30), in PBEsol from the ground state's orbitals, and then in each other functional from the last one's. That aims at the state which grows out of the ground state, though where the hole pulls an empty level down, electrons can drift into it. Charges are Bader's, from critic2, and count the hole's own. They're only a rough guide to a shift, since a hole makes its atom's basin swell, and the border between two atoms of one element moves easily. So a species' gain of Bader electrons overstates what the hole draws from the slab, most of all where its atom is bonded to the surface. A bond here is a distance within about 0.4 Å of the sum of two covalent radii.", "scale": "The calculation gives only differences, so each functional is made to match one measured line of each element, which no shift depends on: Al 2p3/2 at 72.7 eV from the Fermi level in aluminium (as given by Preobrajenski et al., 2021), with HSE06 made to match r²SCAN on AlCl3 gas instead; Cl 2p3/2 at 207.39 eV in HCl gas (as given by Beach, 1985); C 1s at 290.84 eV in CH4 gas (as given by Wang and Chong, 2025); Ti 2p3/2 at 453.8 eV from the Fermi level in titanium (as given by the X-Ray Data Booklet), with HSE06 made to match r²SCAN on TiCl4 gas instead; O 1s at 539.9 eV in H2O gas (as given by Ozaki et al., 2016). ", "known_errors": "Our lab check was on OH, water and small molecules on oxides, half of them on TiO₂. r²SCAN missed 14 measured shifts between two lines of one element in one sample by 0.30 eV on average, or 11% of their mean size (HSE06 by 0.31 eV and PBEsol by 0.29 eV), and by 1.1 at most, and had the right sign in 14 of the 14 of 0.2 eV or more. It missed 4 distances between lines of unlike elements by 0.34 eV on average, or 0.16% (HSE06 by 0.26 eV and PBEsol by 0.53 eV), and by 0.5 at most. That met our own marks. It had no case like this one, with such a species on this sort of substrate, so these values' errors may be larger. A transition metal's own line in a compound is less sure: r²SCAN missed 6 measured shifts of Ti, Cr, Fe and Co between gases by 0.45 eV on average, or 18% (HSE06 by 0.30 eV). The scale of Al and Ti is set in a metallic crystal, and carries over to other materials less well. On such scales r²SCAN's binding energies of gases were off from measurements by -0.1 to +0.1 eV for Sn, -1.2 to -0.3 eV for Ti, -1.1 to -0.3 eV for Cr, +0.3 to +0.4 eV for Fe and +0.2 to +0.9 eV for Co (at most 0.3%), and no other element was tested. A distance between such a line and another element's has that error too, and shifts between like compounds should be surer. On the molecules by which we chose the PAW files, r²SCAN's shifts differed on average from those of all-electron PySCF, whose whole core relaxes, by 0.15 eV for Al (6%; 6 molecules; 0.09 eV in the final-state part alone), 0.09 eV for Cl (3%; 7 molecules; 0.03 eV in the final-state part alone), 0.05 eV for C (1%; 10 molecules; 0.03 eV in the final-state part alone), 0.09 eV for Ti (3%; 3 molecules; 0.10 eV in the final-state part alone) and 0.03 eV for O (2%; 8 molecules; 0.05 eV in the final-state part alone). In tests on a few insulators and semiconductors, a line moved by 0.03 eV on average and 0.16 at most with the holes twice as far apart, at the same coverage (21 holes, in PBEsol); by 0.03 eV on average and 0.10 at most with a thicker slab (9 holes, in PBEsol); by 0.01 eV on average and 0.08 at most with a finer k-mesh (15 holes, in PBEsol); by 0.03 eV on average and 0.13 at most with a cutoff of 600 eV and exact projectors (9 holes, in r²SCAN). Between our thin slabs of one compound, the distance of the substrate's own lines from each other varies by up to about 0.4 eV (0.7 in SrTiO₃). No shift of a surface species from a free molecule was checked against measurements, and such a one also has the error of the face's vacuum level. The lines are for this coverage, and include the field of the species in the other cells. In three PBEsol tests outside metals, a quarter of the coverage moved a line by 0.14 to 0.37 eV, or 14 to 27% of the species' change to the vacuum level. A line also depends on its structure: bonds 0.02 Å shorter moved one molecule's Hf 4f by 0.22 eV.", "substrate": {"about": "Its own lines are of a hole on one atom near the clean slab's middle, which is only 6 Å under its outermost atoms, moved by their initial-state shifts to the mean of that element's atoms there.", "binding_energy_eV": {"Ti 2p3/2": {"r²SCAN": 463.4, "HSE06": 463.7, "PBEsol": 462.98}, "O 1s": {"r²SCAN": 535.58, "HSE06": 535.64, "PBEsol": 535.67}}, "electronic_permittivity_in_the_slab's_middle_in_r²SCAN": 5.3, "change_of_the_vacuum_level_from_the_clean_face's_in_r²SCAN_eV": 0.29}, "lines": [{"line": "Al 2p3/2", "atom": "Al1", "which_is": "Al in AlMe2Cl, bonded to 2 C and Cl, and to O of the surface", "atoms_like_it_with_itself": 1, "bond_lengths_ang": {"C": [1.95, 1.97], "Cl": [2.28], "surface O": [1.84]}, "height_over_the_clean_face's_outermost_heavy_atom_ang": 1.7, "binding_energy_eV": {"r²SCAN": 78.36, "HSE06": 78.35, "PBEsol": 78.23}, "shifts": [{"from": "free AlMe2Cl's Al bonded to 2 C and Cl", "eV": {"r²SCAN": -2.09, "HSE06": -2.08, "PBEsol": -2.14}, "initial-state_part_in_r²SCAN_eV": -0.62, "final-state_part_in_r²SCAN_eV": -1.47}], "in_r²SCAN": {"bader_charge_without_and_with_the_hole_e": [2.33, 2.47], "species'_gain_of_bader_electrons_with_the_hole": 0.22, "correction_for_the_hole's_images_already_included_eV": 3.52}}, {"line": "Cl 2p3/2", "atom": "Cl2", "which_is": "Cl in AlMe2Cl, bonded to Al, and to Ti of the surface", "atoms_like_it_with_itself": 1, "bond_lengths_ang": {"Al": [2.28], "surface Ti": [2.57]}, "height_over_the_clean_face's_outermost_heavy_atom_ang": 1.6, "binding_energy_eV": {"r²SCAN": 204.0, "HSE06": 204.03, "PBEsol": 203.99}, "shifts": [{"from": "free AlMe2Cl's Cl bonded to Al", "eV": {"r²SCAN": -1.35, "HSE06": -1.29, "PBEsol": -1.38}, "initial-state_part_in_r²SCAN_eV": 0.28, "final-state_part_in_r²SCAN_eV": -1.63}], "in_r²SCAN": {"bader_charge_without_and_with_the_hole_e": [-0.77, -0.01], "species'_gain_of_bader_electrons_with_the_hole": 0.18, "correction_for_the_hole's_images_already_included_eV": 3.46}}, {"line": "C 1s", "atom": "C3", "which_is": "C in AlMe2Cl, bonded to 3 H and Al", "atoms_like_it_with_itself": 1, "bond_lengths_ang": {"H": [1.09, 1.09, 1.1], "Al": [1.95]}, "height_over_the_clean_face's_outermost_heavy_atom_ang": 2.9, "binding_energy_eV": {"r²SCAN": 288.27, "HSE06": 288.34, "PBEsol": 288.36}, "shifts": [{"from": "free AlMe2Cl's C bonded to 3 H and Al", "eV": {"r²SCAN": -1.64, "HSE06": -1.6, "PBEsol": -1.64}, "initial-state_part_in_r²SCAN_eV": -0.58, "final-state_part_in_r²SCAN_eV": -1.06}], "in_r²SCAN": {"bader_charge_without_and_with_the_hole_e": [-0.7, -1.34], "species'_gain_of_bader_electrons_with_the_hole": 0.12, "correction_for_the_hole's_images_already_included_eV": 3.78}}, {"line": "C 1s", "atom": "C4", "which_is": "C in AlMe2Cl, bonded to 3 H and Al", "atoms_like_it_with_itself": 1, "bond_lengths_ang": {"H": [1.09, 1.09, 1.1], "Al": [1.97]}, "height_over_the_clean_face's_outermost_heavy_atom_ang": 1.8, "binding_energy_eV": {"r²SCAN": 288.31, "HSE06": 288.39, "PBEsol": 288.37}, "shifts": [{"from": "free AlMe2Cl's C bonded to 3 H and Al", "eV": {"r²SCAN": -1.59, "HSE06": -1.55, "PBEsol": -1.62}, "initial-state_part_in_r²SCAN_eV": -0.2, "final-state_part_in_r²SCAN_eV": -1.39}], "in_r²SCAN": {"bader_charge_without_and_with_the_hole_e": [-0.69, -1.37], "species'_gain_of_bader_electrons_with_the_hole": 0.13, "correction_for_the_hole's_images_already_included_eV": 3.55}}, {"line": "Ti 2p3/2", "atom": "Ti5", "which_is": "surface Ti bonded to 5 O, and to Cl of the species", "atoms_like_it_with_itself": 1, "bond_lengths_ang": {"O": [1.82, 1.87, 1.95, 1.98, 2.08], "species Cl": [2.57]}, "height_over_the_clean_face's_outermost_heavy_atom_ang": -0.7, "doubt": "Its energy was slow to settle, probably as electrons drifted into a level that the hole pulls down. So every functional's value may include some or all of that transfer, and a measured line may be split, or lie higher. ", "binding_energy_eV": {"r²SCAN": 463.34, "HSE06": 463.67, "PBEsol": 462.96}, "shifts": [{"from": "the substrate's own line", "eV": {"r²SCAN": -0.06, "HSE06": -0.02, "PBEsol": -0.02}, "initial-state_part_in_r²SCAN_eV": -0.14, "final-state_part_in_r²SCAN_eV": 0.08}], "in_r²SCAN": {"bader_charge_without_and_with_the_hole_e": [2.29, 2.06], "correction_for_the_hole's_images_already_included_eV": 3.24}}, {"line": "O 1s", "atom": "O6", "which_is": "surface O bonded to 2 Ti, and to Al of the species", "atoms_like_it_with_itself": 1, "bond_lengths_ang": {"Ti": [1.91, 1.97], "species Al": [1.84]}, "height_over_the_clean_face's_outermost_heavy_atom_ang": 0.0, "binding_energy_eV": {"r²SCAN": 536.05, "HSE06": 536.11, "PBEsol": 536.1}, "shifts": [{"from": "the substrate's own line", "eV": {"r²SCAN": 0.47, "HSE06": 0.46, "PBEsol": 0.43}, "initial-state_part_in_r²SCAN_eV": 0.02, "final-state_part_in_r²SCAN_eV": 0.45}], "in_r²SCAN": {"bader_charge_without_and_with_the_hole_e": [-1.32, -0.83], "correction_for_the_hole's_images_already_included_eV": 3.21}}], "agreement_of_the_functionals": {"shifts_whose_sign_they_agree_on": 5, "shifts_whose_sign_they_disagree_on": 0, "other_shifts_within_0.1_eV_of_zero_in_one_or_more": 1, "their_mean_span": "0.06 eV, or 5% of the shifts' mean size"}, "clean_face's_top_atoms'_binding_energies_in_r²SCAN_eV": ["O bonded to 2 Ti, 0.0 Å deep: 535.58", "Ti bonded to 5 O, 0.9 Å deep: 463.26", "O bonded to 3 Ti, 0.6 Å deep: 535.92", "Ti bonded to 6 O, 1.4 Å deep: 463.46", "O bonded to 3 Ti, 1.4 Å deep: 535.66", "O bonded to 3 Ti, 2.4 Å deep: 536.18"], "structure": {"about": "In Å, with z along the outward normal. The atoms with lines are numbered, and the rest of the species and the slab's nearest atoms follow.", "cell_ang": [[11.325, 0.0, 0.0], [0.0, 10.247, 0.0], [0.0, 0.0, 27.0]], "atoms": ["Al1 0.00 0.00 0.00", "Cl2 1.77 1.45 -0.07", "C3 0.42 -1.43 1.25", "C4 -1.57 1.18 0.15", "Ti5 1.86 2.63 -2.36", "O6 -0.01 -0.78 -1.67", "H 1.35 -1.93 0.98", "H -0.36 -2.20 1.27", "H 0.54 -1.07 2.28", "H -1.94 1.26 1.18", "H -2.43 0.82 -0.43", "H -1.32 2.22 -0.12", "O 1.84 4.29 -1.61", "O 1.86 3.60 -3.95", "Ti -0.03 -2.47 -2.56", "O 3.76 2.15 -2.35", "Ti -0.03 0.40 -3.25", "O -0.05 2.16 -2.44", "O 1.85 0.72 -3.18", "Ti -1.95 2.64 -2.47", "O -0.04 -1.53 -4.05", "O -3.81 -0.86 -1.69", "O -1.91 4.27 -1.64", "O -3.83 2.13 -2.31", "O -1.93 0.70 -3.14", "Ti 1.86 5.40 -3.05", "O 1.85 -2.95 -2.32", "O -1.91 -2.95 -2.31", "Ti 3.73 0.31 -3.12", "Ti -3.82 0.30 -3.12", "O 3.73 -0.85 -1.70"]}, "run_times": ["the ground state of a slab in VASP, in PBEsol and then r²SCAN and then HSE06, with its answer to a field (154 atoms): 7,117 s on 16 vCPUs (AMD EPYC).", "a core hole of a slab in VASP, in PBEsol and then r²SCAN and then HSE06, 6 runs (154 atoms): 1,884 to 4,863 s each on 16 vCPUs (AMD EPYC)."]}